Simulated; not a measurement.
{"material": "amorphous SiO₂/largely crystalline HfO₂ with an oxide layer of 75% Tl and 25% La", "family": "dipole layers between amorphous silica and largely crystalline hafnia", "design": {"dopant": "Tl", "codopant": "La", "share": 25}, "added_cations_1e14_per_cm2": {"La": 1.81, "Tl": 5.44}, "method": "Learned potentials made this structure. NEP89 quenched the two films, and PET-MAD relaxed them, and then, with every mass set to 25 u, melted the middle of the stack at 5000 K, held it at 3200 K for 4.5 ps, cooled it to 1400 K in 9 ps and then to 100 K, and relaxed it. r²SCAN at 500 eV (PAW, Γ point, dipole correction) then relaxed it for up to 12 steps, towards 0.12 eV/Å. Atoms tagged 0 stayed where the potentials put them, and those tagged 2 moved as one body. The undoped stacks' and crystalline oxides' values were calculated beforehand in the DFT code, with the same PAW files. A threshold shift is the vacuum step of a blank, which is the same stack with a layer of HfO₂, less this stack's.", "check_against_measurements": "This method missed its check: for six elements, differences between mean shifts were 0.32 V off, where 0.25 was allowed and predicting no change gives 0.44. That supports a large change's direction, and not its size. The other quantities are unchecked. No measured shift was compared for Tl.", "limits": "There is no silicon channel, gate metal or fixed charge, and the layer was put at the interface by hand. The potentials have no explicit long-range electrostatics. PET-MAD's energies favour large dipoles more than r²SCAN's do, so it probably exaggerates differences between layers. The slab's free faces can set its gap. The melt's height is fixed by an assumed volume for each oxide, which the added thickness mostly repeats.", "note": "This is one small glass. Its step scatters from glass to glass by 0.6 to 1.2 V, depending on the layer, so only the mean of many is a prediction. A state's shares are as the DFT code divides it among the atoms, and another division would give other shares.", "zero_of_the_shifts": "The blank only adds HfO₂ to HfO₂, which should shift nothing, yet its vacuum step lies 0.26 ± 0.05 V from that of the stack with no layer, for an unknown cause. So the zero of these shifts is unsure by about that much, and those from the blank were mostly more negative than the measured ones.", "threshold_shift_of_all_cells_V": {"mean": -1.09, "standard_error": 0.087, "cells": 125, "mean_from_the_stack_with_no_layer": -0.82}, "r2SCAN": {"vacuum_step_hafnia_less_silica_eV": -0.693, "slab_gap_eV": 3.214, "highest_filled_state_shares": {"Si": 0.01, "O": 0.66, "Hf": 0.02, "Tl": 0.29, "La": 0.01}, "lowest_empty_state_shares": {"Si": 0.01, "O": 0.3, "Hf": 0.04, "Tl": 0.64, "La": 0.01}, "threshold_shift_V": -1.612, "largest_force_left_eV_per_angstrom": 0.132, "dopants": {"La": {"effective_coordination_number": 4.95, "oxygen_bond_angstrom": 2.389, "share_of_its_oxygens_on_Si": 0.73, "share_of_its_oxygens_on_Hf": 0.45}, "Tl": {"effective_coordination_number": 3.2, "oxygen_bond_angstrom": 2.63, "share_of_its_oxygens_on_Si": 0.75, "share_of_its_oxygens_on_Hf": 0.4}}, "Si_O_Si_bridges": 42, "oxygens_on_one_Si": 12, "O_O_bonds": 0}, "structure_from_the_learned_potentials": {"cell_angstrom": [10.5, 10.5, 29.0], "elements": "Si O Si Si Si O O Si O O Si O O O O O Si O Si O O O O Si O Si Si O O O O Si O O O Si Si Si O O O Si Si Si Si O Si O O O O O O Si O O Si O O O O O O O O O Si O O Si O O Hf Hf O O O O Hf O Hf O O O O O O O Hf O O O O Hf Hf O O O Hf Hf O O Hf Hf O O O Hf O O O O O O O Hf Hf O Hf O O O O O O O O Hf O Hf O Hf Hf O O Hf O Hf O Hf O Hf Hf O O Tl O O Tl O Tl O La Tl La Tl Tl O", "tags": "00010100000110000111010101100011010000111011011010101100001101001110101121222121112211121121222212212221221122112221221111221112121121122122111111111111111111", "positions_angstrom": [[4.517, 4.554, 6.067], [3.075, 4.313, 6.761], [4.161, 9.939, 6.084], [0.264, 7.493, 11.719], [8.043, 7.101, 6.15], [4.18, 0.798, 10.128], [4.951, 3.144, 5.411], [3.866, 0.668, 8.565], [1.1, 3.578, 8.427], [8.564, 9.489, 8.516], [5.426, 1.963, 6.428], [7.158, 8.371, 10.38], [10.104, 7.816, 13.127], [9.339, 2.092, 8.156], [1.422, 2.11, 6.32], [8.844, 5.83, 5.554], [1.598, 0.598, 6.901], [3.769, 0.862, 12.697], [4.632, 1.521, 11.546], [9.915, 8.321, 10.544], [9.036, 8.365, 6.212], [3.568, 5.731, 12.12], [6.899, 2.22, 6.993], [9.478, 2.782, 13.714], [2.257, 0.732, 8.379], [6.033, 7.261, 10.799], [8.562, 9.145, 10.094], [7.51, 6.721, 7.648], [4.508, 1.939, 7.782], [8.569, 0.456, 6.259], [1.906, 7.826, 11.676], [4.158, 7.7, 15.198], [5.689, 4.797, 7.174], [2.842, 3.74, 13.662], [2.621, 10.382, 5.865], [6.006, 6.187, 7.946], [9.541, 4.578, 6.269], [8.461, 1.982, 6.774], [4.554, 7.913, 11.088], [5.841, 6.179, 9.555], [8.497, 0.032, 10.941], [9.264, 9.726, 7.048], [3.198, 4.131, 12.161], [3.432, 7.36, 12.151], [1.624, 3.633, 6.874], [6.253, 1.362, 11.61], [7.636, 0.689, 12.17], [5.227, 0.574, 5.613], [6.609, 6.532, 12.103], [0.638, 4.596, 6.01], [1.93, 3.952, 11.134], [5.017, 7.252, 7.226], [3.769, 8.003, 13.602], [8.532, 4.65, 15.893], [9.304, 4.631, 7.903], [4.519, 5.859, 5.076], [5.155, 7.275, 5.599], [0.322, 10.137, 7.093], [8.603, 3.966, 14.388], [8.173, 6.221, 15.546], [6.736, 7.377, 5.215], [5.767, 7.413, 15.309], [4.384, 8.617, 5.178], [4.37, 9.854, 7.724], [0.126, 5.906, 11.339], [9.872, 3.598, 10.369], [0.392, 4.325, 11.429], [8.979, 3.137, 5.752], [3.295, 6.404, 15.59], [10.008, 3.449, 8.788], [4.389, 3.177, 11.511], [0.042, 3.683, 12.854], [3.573, 2.78, 22.404], [7.2, 7.484, 16.971], [8.817, 1.37, 21.918], [3.576, 1.408, 23.878], [1.826, 3.898, 22.101], [7.902, 5.794, 18.038], [0.075, 2.784, 22.399], [7.17, 0.189, 19.324], [5.361, 6.435, 19.78], [1.834, 10.09, 18.234], [5.322, 1.37, 21.918], [3.571, 6.668, 23.849], [1.787, 7.58, 18.194], [7.826, 9.012, 15.881], [7.311, 3.813, 16.54], [1.828, 9.155, 22.09], [3.649, 3.732, 18.454], [3.567, 5.209, 20.019], [7.074, 4.229, 23.922], [0.185, 2.509, 20.269], [3.57, 4.226, 23.924], [0.077, 8.038, 22.37], [5.322, 5.376, 23.487], [8.822, 3.895, 22.107], [7.031, 5.194, 20.193], [3.58, 9.464, 23.908], [8.827, 0.114, 23.495], [0.141, 3.719, 18.517], [5.322, 3.896, 22.112], [0.076, 4.228, 23.916], [7.077, 8.035, 22.374], [5.487, 1.144, 19.804], [0.073, 6.668, 23.842], [5.319, 6.623, 21.896], [0.113, 7.781, 20.263], [8.728, 1.292, 19.847], [5.331, 9.153, 22.093], [1.826, 6.628, 21.891], [3.505, 3.537, 16.447], [5.26, 5.021, 18.231], [7.071, 1.41, 23.879], [0.078, 9.466, 23.908], [0.076, 1.409, 23.869], [0.198, 8.86, 18.621], [3.578, 8.036, 22.371], [7.071, 6.668, 23.85], [6.961, 3.904, 18.568], [3.974, 10.427, 19.356], [8.826, 2.721, 18.431], [3.79, 8.95, 16.198], [8.818, 6.625, 21.892], [7.08, 9.465, 23.913], [7.069, 2.565, 20.329], [3.497, 2.405, 20.174], [8.914, 8.058, 18.196], [1.825, 5.376, 23.48], [10.395, 5.307, 19.715], [7.071, 2.782, 22.405], [1.686, 2.371, 18.179], [8.624, 6.578, 19.779], [8.824, 5.376, 23.482], [10.303, 1.843, 14.7], [1.876, 4.887, 18.149], [5.329, 0.114, 23.497], [1.83, 1.372, 21.916], [1.851, 1.111, 19.675], [8.826, 9.153, 22.09], [1.829, 0.114, 23.494], [5.437, 7.774, 18.13], [1.861, 6.257, 19.757], [3.526, 8.802, 18.242], [7.356, 10.112, 13.308], [7.036, 7.742, 20.302], [1.599, 0.287, 11.714], [3.56, 7.75, 20.117], [5.405, 2.468, 18.329], [5.354, 4.423, 14.936], [10.341, 0.052, 19.644], [7.022, 4.144, 11.326], [8.51, 1.967, 12.69], [1.851, 4.755, 15.577], [6.222, 0.304, 15.524], [7.833, 7.816, 13.734], [2.876, 1.326, 15.054], [10.05, 0.021, 16.029], [10.01, 4.449, 16.614]]}, "structure_after_r2SCAN": {"cell_angstrom": [10.5, 10.5, 29.0], "elements": "Si O Si Si Si O O Si O O Si O O O O O Si O Si O O O O Si O Si Si O O O O Si O O O Si Si Si O O O Si Si Si Si O Si O O O O O O Si O O Si O O O O O O O O O Si O O Si O O Hf Hf O O O O Hf O Hf O O O O O O O Hf O O O O Hf Hf O O O Hf Hf O O Hf Hf O O O Hf O O O O O O O Hf Hf O Hf O O O O O O O O Hf O Hf O Hf Hf O O Hf O Hf O Hf O Hf Hf O O Tl O O Tl O Tl O La Tl La Tl Tl O", "tags": "00010100000110000111010101100011010000111011011010101100001101001110101121222121112211121121222212212221221122112221221111221112121121122122111111111111111111", "positions_angstrom": [[4.517, 4.554, 6.067], [3.075, 4.313, 6.761], [4.161, 9.939, 6.084], [0.115, 7.38, 11.677], [8.043, 7.101, 6.15], [4.246, 0.744, 10.114], [4.951, 3.144, 5.411], [3.866, 0.668, 8.565], [1.1, 3.578, 8.427], [8.564, 9.489, 8.516], [5.426, 1.963, 6.428], [6.993, 8.303, 10.268], [9.918, 7.582, 13.092], [9.339, 2.092, 8.156], [1.422, 2.11, 6.32], [8.844, 5.83, 5.554], [1.598, 0.598, 6.901], [3.623, 0.678, 12.656], [4.562, 1.398, 11.603], [9.763, 8.235, 10.534], [9.036, 8.365, 6.212], [3.36, 5.556, 12.038], [6.899, 2.22, 6.993], [9.399, 2.667, 13.724], [2.257, 0.732, 8.379], [5.921, 7.187, 10.796], [8.424, 9.06, 10.069], [7.51, 6.721, 7.648], [4.508, 1.939, 7.782], [8.569, 0.456, 6.259], [1.75, 7.737, 11.648], [3.721, 7.231, 15.201], [5.689, 4.797, 7.174], [2.611, 3.53, 13.629], [2.621, 10.382, 5.865], [6.006, 6.187, 7.946], [9.541, 4.578, 6.269], [8.461, 1.982, 6.774], [4.415, 7.76, 11.121], [5.775, 6.106, 9.541], [8.299, -0.074, 10.918], [9.264, 9.726, 7.048], [3.013, 3.957, 12.16], [3.245, 7.185, 12.129], [1.624, 3.633, 6.874], [6.177, 1.284, 11.852], [7.572, 0.504, 12.254], [5.227, 0.574, 5.613], [6.539, 6.475, 12.087], [0.638, 4.596, 6.01], [1.727, 3.711, 11.169], [5.017, 7.252, 7.226], [3.509, 7.732, 13.628], [8.071, 4.186, 15.945], [9.304, 4.631, 7.903], [4.519, 5.859, 5.076], [5.155, 7.275, 5.599], [0.322, 10.137, 7.093], [8.254, 3.541, 14.433], [7.755, 5.761, 15.59], [6.736, 7.377, 5.215], [5.302, 6.844, 15.372], [4.384, 8.617, 5.178], [4.37, 9.854, 7.724], [0.067, 5.824, 11.177], [9.758, 3.505, 10.356], [0.234, 4.254, 11.431], [8.979, 3.137, 5.752], [2.776, 5.955, 15.447], [10.008, 3.449, 8.788], [4.256, 3.042, 11.547], [-0.289, 3.827, 12.887], [3.022, 2.104, 22.399], [6.653, 6.944, 16.991], [8.266, 0.693, 21.913], [3.024, 0.732, 23.873], [1.275, 3.222, 22.096], [7.285, 5.214, 18.036], [-0.476, 2.107, 22.394], [6.614, -0.455, 19.302], [4.833, 5.787, 19.775], [1.275, 9.451, 18.21], [4.771, 0.693, 21.913], [3.02, 5.991, 23.844], [1.261, 6.93, 18.194], [7.332, 8.519, 15.992], [6.868, 3.263, 16.52], [1.278, 8.478, 22.085], [3.141, 3.102, 18.457], [3.051, 4.564, 20.022], [6.523, 3.552, 23.917], [-0.364, 1.86, 20.265], [3.019, 3.549, 23.919], [-0.474, 7.362, 22.365], [4.771, 4.7, 23.482], [8.271, 3.219, 22.102], [6.514, 4.524, 20.179], [3.029, 8.788, 23.903], [8.276, -0.563, 23.49], [-0.401, 3.099, 18.542], [4.771, 3.22, 22.107], [-0.475, 3.552, 23.912], [6.526, 7.358, 22.369], [4.943, 0.499, 19.797], [-0.478, 5.992, 23.837], [4.768, 5.947, 21.891], [-0.41, 7.136, 20.265], [8.177, 0.638, 19.836], [4.78, 8.476, 22.088], [1.275, 5.951, 21.886], [3.016, 2.94, 16.44], [4.726, 4.372, 18.22], [6.52, 0.734, 23.874], [-0.473, 8.789, 23.903], [-0.475, 0.733, 23.864], [-0.339, 8.202, 18.631], [3.027, 7.359, 22.366], [6.52, 5.992, 23.845], [6.43, 3.267, 18.536], [3.406, 9.797, 19.371], [8.297, 2.059, 18.401], [3.327, 8.424, 16.256], [8.267, 5.948, 21.887], [6.53, 8.789, 23.908], [6.526, 1.905, 20.316], [2.926, 1.766, 20.14], [8.408, 7.411, 18.207], [1.274, 4.7, 23.475], [9.852, 4.672, 19.74], [6.52, 2.106, 22.4], [1.05, 1.666, 18.105], [8.085, 5.935, 19.775], [8.272, 4.7, 23.478], [10.481, 2.009, 14.703], [1.355, 4.21, 18.19], [4.778, -0.562, 23.492], [1.279, 0.695, 21.911], [1.292, 0.463, 19.656], [8.275, 8.477, 22.086], [1.278, -0.562, 23.489], [4.869, 7.138, 18.164], [1.339, 5.614, 19.764], [2.988, 8.171, 18.256], [7.319, 9.882, 13.358], [6.498, 7.088, 20.297], [1.455, 0.253, 11.638], [3.005, 7.098, 20.131], [4.879, 1.815, 18.305], [4.899, 4.058, 14.948], [9.787, -0.603, 19.64], [6.904, 4.053, 11.386], [8.643, 1.645, 12.727], [1.373, 4.195, 15.555], [6.194, 0.066, 15.642], [7.704, 7.568, 13.879], [2.844, 0.759, 15.102], [10.029, 0.234, 16.186], [9.506, 3.952, 16.717]]}, "run_times": ["melt and quench of 2 cells with the learned potential PET-MAD, 64 runs (158 atoms): 2,806 to 4,915 s each on 4 vCPUs (AMD EPYC, Intel Xeon).", "r²SCAN relaxation, 125 runs (158 atoms): 82 to 870 s each on 16 vCPUs (AMD EPYC, Intel Xeon).", "HSE06 single point, 4 runs (158 atoms): 416 to 994 s each on 16 vCPUs (AMD EPYC, Intel Xeon)."]}